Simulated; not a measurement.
{"formula": "ZnInTiF6", "space_group": "C2/c", "property": "orbital make-up of the electronic states", "method": {"name": "r²SCAN+U (U = 1.4 eV on Ti), with Löwdin's projections of the states", "program": "our DFT code", "known_error": "In our tests on eleven compounds of Cr to Ni, VASP's U, which acts on other orbitals than our DFT code's, gave the d states 1 to 9 points more of the valence edge, in one made the lowest empty state another band's, and moved the d states' centre up by up to 0.4 eV and the anion's p down by up to 0.6 in the five where those were compared, while another choice of orbitals often changes a share by 10 to 60% of itself."}, "notes": ["Our DFT code projects the states on free atoms' orbitals, made orthogonal by Löwdin's method, and our own script averages over energy, so counts and shares are approximate.", "A shell's centre is the mean energy of the middle 80% of its filled states, over all its element's atoms, and its marks are the means around their 10% and 90% points. Its count includes its share of the bonds, so a formally empty shell has one too.", "What a shell has below the lowest energy that is counted, as in the 2s bands of N, O and F, is left out, so its count can be short.", "In our tests against measurement (in arXiv:1505.05245 and arXiv:2007.11150), r²SCAN put the d states of Zn and Cd 1.6 to 3.2 eV too high.", "Energies are from the valence-band top, and states are counted down to −12 eV, or −17 for Zn 3d and In 5s. A shell may have gaps between its marks, so its centre is a mean and needn't be a level. Weight in a distant band can pull a mark far out, and the centre too.", "The U lowers the filled states of the shell that it acts on and raises the empty ones, so these figures depend on its size.", "The shares of the highest filled and the lowest empty state are means over any states that are degenerate with them. Those within 0.3 eV can differ, since a flatter band nearby can outweigh that state.", "The rest of the states lies in shells that aren't named, such as most elements' outer s, or in no orbital, as between the atoms. Most metals' empty p shells aren't projected on, so their neighbours' counts and shares take in part of that weight.", "These states are calculated without spin–orbit coupling, which would split In 5p.", "The remaining notes are on the crystal's structure and ground state.", "In our tests on five chlorides and bromides, the gap in r²SCAN with a U was up to 1.5 eV too narrow. We have tested no fluoride, whose gap may be several eV too narrow.", "r²SCAN+U can choose the wrong magnetic order, or give one to a crystal that really has none.", "A U can give moments to a compound with one d electron that really has none, as it does the metal SrVO₃, and VO₂, whose ions really pair.", "With a U, an order of the d orbitals can distort a crystal far more than it really does."], "caution": "The crystal's structure or ground state is in some doubt; see the notes after the results.", "values": {"filled_shells": {"Zn 3d": {"electrons_per_atom": 10.0, "centre_eV": -6.1, "lower_mark_eV": -7.5, "upper_mark_eV": -3.9}, "In 5s": {"electrons_per_atom": 1.9, "centre_eV": -2.25, "lower_mark_eV": -6.2, "upper_mark_eV": -1.6}, "In 5p": {"electrons_per_atom": 0.3, "centre_eV": -5.84, "lower_mark_eV": -7.4, "upper_mark_eV": -3.9}, "Ti 3d": {"electrons_per_atom": 1.9, "centre_eV": -3.49, "lower_mark_eV": -7.3, "upper_mark_eV": 0.0}, "F 2p": {"electrons_per_atom": 5.7, "centre_eV": -5.79, "lower_mark_eV": -7.4, "upper_mark_eV": -4.4}}, "shares_within_0.3_eV_of_the_valence_band_top_percent": {"Ti 3d": 84, "F 2p": 12, "the rest": 2}, "shares_within_0.3_eV_of_the_conduction_band_bottom_percent": {"Ti 3d": 88, "F 2p": 9, "In 5p": 1, "the rest": 2}, "shares_of_the_highest_filled_state_percent": {"Ti 3d": 83, "F 2p": 14, "In 5s": 1, "the rest": 1}, "shares_of_the_lowest_empty_state_percent": {"Ti 3d": 88, "F 2p": 8, "In 5p": 1, "the rest": 3}, "other_spins_edge_below_the_valence_band_top_eV": 1.45, "other_spins_edge_above_the_conduction_band_bottom_eV": 0.6, "top_and_bottom_have_opposite_spins": false}, "structure": {"cell": {"a": 5.43, "b": 9.421, "c": 11.662, "beta": 90.11}, "sites": [["Zn", "4e", 0, 0.3299, 0.25], ["In", "4a", 0, 0, 0], ["Ti", "4e", 0, 0.6647, 0.25], ["F", "8f", 0.1206, 0.4985, 0.6591], ["F", "8f", 0.1806, 0.1927, 0.6584], ["F", "8f", 0.1924, 0.1884, 0.156]], "relaxed_in": "r²SCAN+U (U = 1.4 eV on Ti)", "starting_structure": "a calculated one from the Alexandria database"}, "ground_state": {"method": "r²SCAN+U", "program": "our DFT code", "energy_above_hull_meV_per_atom": 56, "magnetic_order": "ferromagnetic", "kind_of_order_is_decided_in_this_method": false}, "notes_on_the_results": {"notes": ["The remaining notes are on the crystal's structure and ground state.", "The crystal's relaxation began in space group P-31c with 18 atoms in the primitive cell, and didn't keep that symmetry.", "The magnetic order is undecided, since the lowest states are too close to rank with confidence.", "The electrons with a U may settle in several states, and this is the lowest that a search found in this cell."]}, "run_times": {"this_property": ["Our DFT code, r²SCAN+U single point with density of states (18 atoms, 108 k-points, 720-point k-mesh for the density of states, spin-polarised): 79 s on 16 vCPUs (AMD EPYC)."]}}